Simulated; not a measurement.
{"formula": "Hg(ClO3)(OH)", "space_group": "Pbcm", "property": "infrared spectrum", "method": {"name": "r²SCAN+rVV10, from the harmonic vibrations at Γ and the Born charges, with the response to a field in r²SCAN", "program": "dft", "known_error": "In our tests of r²SCAN on 200 measured infrared and Raman lines of 41 crystals, half of the frequencies were within 1.6% and nine in ten within 7%, soft ones worst, but no intensity was compared with a measurement."}, "notes": ["By symmetry, the optical modes are 12Ag + 13B1g + 9B2g + 8B3g, seen in Raman spectra alone; 8B1u + 12B2u + 11B3u, seen in infrared spectra alone; and 8Au, seen in neither.", "Only a few kinds of bond are examined in naming a mode's motion, so it may also stretch others.", "The lines are at their harmonic, transverse frequencies. Stability away from Γ wasn't calculated. Intensities are areas, averaged over directions and for a mole of the formula as it's written. A relative one has the largest as 100, and is null where symmetry forbids the line. Brackets give the direction of the field that is absorbed. Only the main shares of the kinetic energy are given.", "Harmonic stretches of bonds to H lie several per cent above the real ones.", "The values leave out spin–orbit coupling.", "The remaining notes are on the crystal's structure and ground state.", "The gap in r²SCAN+rVV10 is typically 20 to 30% too narrow, by our tests."], "structure": {"cell": {"a": 4.641, "b": 11.287, "c": 7.166}, "sites": [["Hg", "4c", 0.0648, 0.25, 0], ["H", "4d", 0.0403, 0.5884, 0.25], ["Cl", "4d", 0.4965, 0.4412, 0.25], ["O", "4d", 0.0801, 0.1605, 0.25], ["O", "4d", 0.1701, 0.4468, 0.25], ["O", "8e", 0.4278, 0.6299, 0.5817]], "relaxed_in": "r²SCAN+rVV10", "starting_structure": "a measured one from the Crystallography Open Database"}, "values": {"infrared_active_lines": 31, "strongest_line_cm-1": 3289, "its_intensity_km_per_mol": 2224, "total_intensity_km_per_mol": 5113, "highest_polar_longitudinal_frequency_cm-1": 3367, "lines": [{"frequency_cm-1": 22, "symmetry": "B2g", "relative_intensity": null, "raman_active": true, "kinetic_energy": "Hg 87%"}, {"frequency_cm-1": 39, "symmetry": "Ag", "relative_intensity": null, "raman_active": true, "kinetic_energy": "Hg 87%"}, {"frequency_cm-1": 41, "symmetry": "Au", "relative_intensity": null, "raman_active": false, "kinetic_energy": "O 63%, Cl 23%", "motion": "shifts ClO₃ groups"}, {"frequency_cm-1": 47, "symmetry": "B1u (∥ c)", "relative_intensity": 0, "raman_active": false, "kinetic_energy": "Hg 86%"}, {"frequency_cm-1": 49, "symmetry": "B3g", "relative_intensity": null, "raman_active": true, "kinetic_energy": "Hg 96%"}, {"frequency_cm-1": 50, "symmetry": "B2g", "relative_intensity": null, "raman_active": true, "kinetic_energy": "Hg 93%"}, {"frequency_cm-1": 52, "symmetry": "Au", "relative_intensity": null, "raman_active": false, "kinetic_energy": "Hg 83%"}, {"frequency_cm-1": 55, "symmetry": "B1u (∥ c)", "relative_intensity": 1, "raman_active": false, "kinetic_energy": "O 55%, Hg 24%, Cl 20%", "motion": "shifts ClO₃ groups"}, {"frequency_cm-1": 58, "symmetry": "B1g", "relative_intensity": null, "raman_active": true, "kinetic_energy": "Hg 74%, O 18%"}, {"frequency_cm-1": 80, "symmetry": "B2u (∥ b)", "relative_intensity": 0, "raman_active": false, "kinetic_energy": "O 53%, Cl 41%", "motion": "shifts ClO₃ groups"}, {"frequency_cm-1": 81, "symmetry": "B3g", "relative_intensity": null, "raman_active": true, "kinetic_energy": "O 65%, Cl 34%", "motion": "shifts ClO₃ groups"}, {"frequency_cm-1": 83, "symmetry": "B2g", "relative_intensity": null, "raman_active": true, "kinetic_energy": "O 56%, Cl 35%", "motion": "shifts ClO₃ groups"}, {"frequency_cm-1": 84, "symmetry": "B1u (∥ c)", "relative_intensity": 0, "raman_active": false, "kinetic_energy": "O 75%", "motion": "turns ClO₃ groups"}, {"frequency_cm-1": 89, "symmetry": "B1g", "relative_intensity": null, "raman_active": true, "kinetic_energy": "O 58%, Cl 39%", "motion": "shifts ClO₃ groups"}, {"frequency_cm-1": 92, "symmetry": "B3u (∥ a)", "relative_intensity": 2, "raman_active": false, "kinetic_energy": "O 37%, Cl 31%, Hg 31%", "motion": "shifts ClO₃ groups"}, {"frequency_cm-1": 101, "symmetry": "B2u (∥ b)", "relative_intensity": 1, "raman_active": false, "kinetic_energy": "O 54%, Cl 27%, Hg 18%", "motion": "shifts ClO₃ groups"}, {"frequency_cm-1": 102, "symmetry": "Au", "relative_intensity": null, "raman_active": false, "kinetic_energy": "O 84%, Cl 16%", "motion": "turns ClO₃ groups"}, {"frequency_cm-1": 103, "symmetry": "Ag", "relative_intensity": null, "raman_active": true, "kinetic_energy": "O 47%, Cl 42%", "motion": "shifts ClO₃ groups"}, {"frequency_cm-1": 109, "symmetry": "B1g", "relative_intensity": null, "raman_active": true, "kinetic_energy": "Hg 45%, O 39%, Cl 16%"}, {"frequency_cm-1": 119, "symmetry": "B2g", "relative_intensity": null, "raman_active": true, "kinetic_energy": "O 95%", "motion": "turns ClO₃ groups"}, {"frequency_cm-1": 120, "symmetry": "B2u (∥ b)", "relative_intensity": 0, "raman_active": false, "kinetic_energy": "Hg 66%, O 32%"}, {"frequency_cm-1": 122, "symmetry": "B3u (∥ a)", "relative_intensity": 0, "raman_active": false, "kinetic_energy": "O 62%, Cl 38%", "motion": "shifts ClO₃ groups"}, {"frequency_cm-1": 127, "symmetry": "B3g", "relative_intensity": null, "raman_active": true, "kinetic_energy": "O 93%", "motion": "turns ClO₃ groups"}, {"frequency_cm-1": 127, "symmetry": "B1u (∥ c)", "relative_intensity": 0, "raman_active": false, "kinetic_energy": "O 99%", "motion": "turns ClO₃ groups"}, {"frequency_cm-1": 130, "symmetry": "Ag", "relative_intensity": null, "raman_active": true, "kinetic_energy": "O 57%, Cl 43%", "motion": "shifts ClO₃ groups"}, {"frequency_cm-1": 131, "symmetry": "Au", "relative_intensity": null, "raman_active": false, "kinetic_energy": "O 92%", "motion": "turns ClO₃ groups"}, {"frequency_cm-1": 136, "symmetry": "B1g", "relative_intensity": null, "raman_active": true, "kinetic_energy": "Hg 50%, O 33%, Cl 17%"}, {"frequency_cm-1": 142, "symmetry": "Ag", "relative_intensity": null, "raman_active": true, "kinetic_energy": "O 97%", "motion": "turns ClO₃ groups"}, {"frequency_cm-1": 143, "symmetry": "B2g", "relative_intensity": null, "raman_active": true, "kinetic_energy": "O 97%", "motion": "turns ClO₃ groups"}, {"frequency_cm-1": 148, "symmetry": "B2u (∥ b)", "relative_intensity": 0, "raman_active": false, "kinetic_energy": "O 87%"}, {"frequency_cm-1": 150, "symmetry": "B3g", "relative_intensity": null, "raman_active": true, "kinetic_energy": "O 92%", "motion": "turns ClO₃ groups"}, {"frequency_cm-1": 158, "symmetry": "B1g", "relative_intensity": null, "raman_active": true, "kinetic_energy": "O 84%"}, {"frequency_cm-1": 172, "symmetry": "B1g", "relative_intensity": null, "raman_active": true, "kinetic_energy": "O 85%"}, {"frequency_cm-1": 178, "symmetry": "B2u (∥ b)", "relative_intensity": 1, "raman_active": false, "kinetic_energy": "O 71%, Hg 25%"}, {"frequency_cm-1": 179, "symmetry": "B3u (∥ a)", "relative_intensity": 0, "raman_active": false, "kinetic_energy": "O 90%", "motion": "turns ClO₃ groups"}, {"frequency_cm-1": 212, "symmetry": "Ag", "relative_intensity": null, "raman_active": true, "kinetic_energy": "O 95%", "motion": "shifts OH groups"}, {"frequency_cm-1": 222, "symmetry": "B3u (∥ a)", "relative_intensity": 0, "raman_active": false, "kinetic_energy": "O 94%", "motion": "shifts OH groups"}, {"frequency_cm-1": 389, "symmetry": "B3u (∥ a)", "relative_intensity": 0, "raman_active": false, "kinetic_energy": "O 94%", "motion": "shifts OH groups"}, {"frequency_cm-1": 390, "symmetry": "Ag", "relative_intensity": null, "raman_active": true, "kinetic_energy": "O 94%", "motion": "shifts OH groups"}, {"frequency_cm-1": 458, "symmetry": "Au", "relative_intensity": null, "raman_active": false, "kinetic_energy": "O 83%", "motion": "bends ClO₃ groups"}, {"frequency_cm-1": 459, "symmetry": "B2u (∥ b)", "relative_intensity": 0, "raman_active": false, "kinetic_energy": "O 84%"}, {"frequency_cm-1": 463, "symmetry": "B3g", "relative_intensity": null, "raman_active": true, "kinetic_energy": "O 84%", "motion": "bends ClO₃ groups"}, {"frequency_cm-1": 464, "symmetry": "B1g", "relative_intensity": null, "raman_active": true, "kinetic_energy": "O 84%"}, {"frequency_cm-1": 472, "symmetry": "B1u (∥ c)", "relative_intensity": 3, "raman_active": false, "kinetic_energy": "O 86%", "motion": "bends ClO₃ groups"}, {"frequency_cm-1": 475, "symmetry": "B2g", "relative_intensity": null, "raman_active": true, "kinetic_energy": "O 86%", "motion": "bends ClO₃ groups"}, {"frequency_cm-1": 475, "symmetry": "B3u (∥ a)", "relative_intensity": 1, "raman_active": false, "kinetic_energy": "O 86%", "motion": "bends ClO₃ groups"}, {"frequency_cm-1": 477, "symmetry": "Ag", "relative_intensity": null, "raman_active": true, "kinetic_energy": "O 86%", "motion": "bends ClO₃ groups"}, {"frequency_cm-1": 480, "symmetry": "B1g", "relative_intensity": null, "raman_active": true, "kinetic_energy": "O 84%", "motion": "bends ClO₃ groups"}, {"frequency_cm-1": 483, "symmetry": "B2u (∥ b)", "relative_intensity": 0, "raman_active": false, "kinetic_energy": "O 82%", "motion": "bends ClO₃ groups"}, {"frequency_cm-1": 516, "symmetry": "Au", "relative_intensity": null, "raman_active": false, "kinetic_energy": "O 94%", "motion": "shifts OH groups"}, {"frequency_cm-1": 517, "symmetry": "B3g", "relative_intensity": null, "raman_active": true, "kinetic_energy": "O 94%", "motion": "shifts OH groups"}, {"frequency_cm-1": 591, "symmetry": "B1u (∥ c)", "relative_intensity": 8, "raman_active": false, "kinetic_energy": "O 82%", "motion": "shifts OH groups"}, {"frequency_cm-1": 592, "symmetry": "B2g", "relative_intensity": null, "raman_active": true, "kinetic_energy": "O 82%", "motion": "shifts OH groups"}, {"frequency_cm-1": 611, "symmetry": "B2u (∥ b)", "relative_intensity": 2, "raman_active": false, "kinetic_energy": "O 66%, Cl 32%", "motion": "bends ClO₃ groups"}, {"frequency_cm-1": 612, "symmetry": "Ag", "relative_intensity": null, "raman_active": true, "kinetic_energy": "O 67%, Cl 32%", "motion": "bends ClO₃ groups"}, {"frequency_cm-1": 613, "symmetry": "B1g", "relative_intensity": null, "raman_active": true, "kinetic_energy": "O 68%, Cl 31%", "motion": "bends ClO₃ groups"}, {"frequency_cm-1": 617, "symmetry": "B3u (∥ a)", "relative_intensity": 0, "raman_active": false, "kinetic_energy": "O 66%, Cl 31%", "motion": "bends ClO₃ groups"}, {"frequency_cm-1": 755, "symmetry": "Ag", "relative_intensity": null, "raman_active": true, "kinetic_energy": "H 87%", "motion": "turns OH groups"}, {"frequency_cm-1": 761, "symmetry": "B1g", "relative_intensity": null, "raman_active": true, "kinetic_energy": "H 90%", "motion": "turns OH groups"}, {"frequency_cm-1": 772, "symmetry": "B2u (∥ b)", "relative_intensity": 7, "raman_active": false, "kinetic_energy": "H 90%", "motion": "turns OH groups"}, {"frequency_cm-1": 785, "symmetry": "B3u (∥ a)", "relative_intensity": 4, "raman_active": false, "kinetic_energy": "H 92%", "motion": "turns OH groups"}, {"frequency_cm-1": 867, "symmetry": "B2u (∥ b)", "relative_intensity": 1, "raman_active": false, "kinetic_energy": "O 63%, Cl 32%", "motion": "stretches Cl–O"}, {"frequency_cm-1": 867, "symmetry": "B1g", "relative_intensity": null, "raman_active": true, "kinetic_energy": "O 62%, Cl 32%", "motion": "stretches Cl–O antisymmetrically"}, {"frequency_cm-1": 870, "symmetry": "B3u (∥ a)", "relative_intensity": 21, "raman_active": false, "kinetic_energy": "O 68%, Cl 32%", "motion": "stretches Cl–O"}, {"frequency_cm-1": 876, "symmetry": "Ag", "relative_intensity": null, "raman_active": true, "kinetic_energy": "O 61%, Cl 31%", "motion": "stretches Cl–O"}, {"frequency_cm-1": 930, "symmetry": "B1g", "relative_intensity": null, "raman_active": true, "kinetic_energy": "O 73%, Cl 27%", "motion": "stretches Cl–O"}, {"frequency_cm-1": 932, "symmetry": "Ag", "relative_intensity": null, "raman_active": true, "kinetic_energy": "O 73%, Cl 26%", "motion": "stretches Cl–O"}, {"frequency_cm-1": 936, "symmetry": "B1u (∥ c)", "relative_intensity": 37, "raman_active": false, "kinetic_energy": "O 62%, Cl 38%", "motion": "stretches Cl–O antisymmetrically"}, {"frequency_cm-1": 942, "symmetry": "B2u (∥ b)", "relative_intensity": 7, "raman_active": false, "kinetic_energy": "O 71%, Cl 29%", "motion": "stretches Cl–O"}, {"frequency_cm-1": 957, "symmetry": "B2g", "relative_intensity": null, "raman_active": true, "kinetic_energy": "O 59%, Cl 39%", "motion": "stretches Cl–O antisymmetrically"}, {"frequency_cm-1": 964, "symmetry": "Au", "relative_intensity": null, "raman_active": false, "kinetic_energy": "O 63%, Cl 37%", "motion": "stretches Cl–O antisymmetrically"}, {"frequency_cm-1": 965, "symmetry": "B3u (∥ a)", "relative_intensity": 5, "raman_active": false, "kinetic_energy": "O 68%, Cl 31%", "motion": "stretches Cl–O"}, {"frequency_cm-1": 988, "symmetry": "B3g", "relative_intensity": null, "raman_active": true, "kinetic_energy": "O 60%, Cl 38%", "motion": "stretches Cl–O antisymmetrically"}, {"frequency_cm-1": 1142, "symmetry": "Au", "relative_intensity": null, "raman_active": false, "kinetic_energy": "H 93%", "motion": "turns OH groups"}, {"frequency_cm-1": 1143, "symmetry": "B1u (∥ c)", "relative_intensity": 0, "raman_active": false, "kinetic_energy": "H 91%", "motion": "turns OH groups"}, {"frequency_cm-1": 1152, "symmetry": "B3g", "relative_intensity": null, "raman_active": true, "kinetic_energy": "H 92%", "motion": "turns OH groups"}, {"frequency_cm-1": 1153, "symmetry": "B2g", "relative_intensity": null, "raman_active": true, "kinetic_energy": "H 89%", "motion": "turns OH groups"}, {"frequency_cm-1": 3289, "symmetry": "B2u (∥ b)", "relative_intensity": 100, "raman_active": false, "kinetic_energy": "H 94%", "motion": "stretches O–H"}, {"frequency_cm-1": 3293, "symmetry": "Ag", "relative_intensity": null, "raman_active": true, "kinetic_energy": "H 94%", "motion": "stretches O–H"}, {"frequency_cm-1": 3302, "symmetry": "B1g", "relative_intensity": null, "raman_active": true, "kinetic_energy": "H 94%", "motion": "stretches O–H"}, {"frequency_cm-1": 3353, "symmetry": "B3u (∥ a)", "relative_intensity": 23, "raman_active": false, "kinetic_energy": "H 94%", "motion": "stretches O–H"}]}, "ground_state": {"method": "r²SCAN+rVV10", "program": "dft", "energy_above_hull_meV_per_atom": 131, "magnetic_order": "none"}, "notes_on_the_results": {"notes": ["The Born charges, as means over directions and each element's atoms, are 2.25 for Hg, 0.68 for H, 2.45 for Cl and −1.34 for O. A line's dipole needn't follow from the mean Born charges, since their principal values run from 1.83 to 2.85 for Hg, from 0.05 to 1.66 for H, from 1.00 to 3.45 for Cl and from −2.34 to −0.57 for O."]}, "run_times": {"this_property": ["r²SCAN+rVV10 finite-difference Γ-point phonons with their ground state (28 atoms, 30 k-points): 2.8 min on 16 vCPUs (Intel Xeon).", "r²SCAN DFPT permittivity and Born charges with their ground state (28 atoms, 30 k-points, further k-points of its own for the field's response): 22 s on 16 vCPUs (Intel Xeon).", "Together these used 50 vCPU-minutes."]}}